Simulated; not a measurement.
{"formula": "NaPrSe2", "space_group": "R-3m", "property": "Bader charges", "method": {"name": "r²SCAN+rVV10, with Bader's analysis of the density", "program": "our DFT code", "known_error": "In our tests on ten compounds of lanthanides with 4f in the core, our DFT code's charge on the lanthanide was 0.03 to 0.08 e higher than VASP's, and no other element's differed by more."}, "notes": ["A Bader charge is not an oxidation state: in a salt it's usually smaller, and in an alloy it also counts how the atoms share the space.", "Our own script averages the atoms' charges, and gives any maximum of the density on a bond between two like atoms of a non-metal or metalloid to those atoms.", "The remaining notes are on the crystal's structure and ground state.", "Pr is calculated as trivalent, with its 4f electrons held in the core, so their moment and levels are left out. Its PAW file is pslibrary's, regenerated with an added f projector that was set by agreement with VASP.", "The gap in r²SCAN+rVV10 is usually too narrow, but the 4f levels that are left out, above all Pr's and Tb's, can really lie inside a wide gap, and make the real one narrower still."], "structure": {"cell": {"a": 4.282, "c": 20.653}, "sites": [["Na", "3a", 0, 0, 0], ["Pr", "3b", 0, 0, 0.5], ["Se", "6c", 0, 0, 0.2474]], "relaxed_in": "r²SCAN+rVV10", "starting_structure": "a calculated one from the Materials Project"}, "values": {"mean_charges_e": {"Na": 0.86, "Pr": 1.89, "Se": -1.37}, "mean_basin_volumes_Å3": {"Na": 9.7, "Pr": 20.6, "Se": 39.5}}, "ground_state": {"method": "r²SCAN+rVV10", "program": "our DFT code", "energy_above_hull_meV_per_atom": 0, "magnetic_order_without_4f_moments": "none"}, "run_times": {"this_property": ["Our DFT code, r²SCAN+rVV10 single point with Bader charges (4 atoms, 392 k-points): 9 s on 4 vCPUs (AMD EPYC)."]}}